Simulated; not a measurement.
{"material": "amorphous In₄₈Sn₄₅Ga₇ oxide", "nominal_atomic_percent": {"Ga": 2.57, "In": 17.61, "O": 63.3, "Sn": 16.51}, "how_its_cells_were_made": "The learned potential PET-MAD-S 1.6 cooled 6 melts of about 100 atoms (starting temperature 3300 to 3900 K) at 79 to 220 K/ps, with its pressure corrected to DFT's, to 45% of their starting temperature, and then to 300 K in a few ps. VASP, in r²SCAN+rVV10 without spin, then relaxed each glass's atoms and volume at 0 K. Springs kept the hot anions from pairing. So fast a quench leaves more disorder than a real glass has, and the composition may really crystallise or unmix.", "cell": "Number 3 of 6. One cell's values scatter about the glass's.", "atoms_in_the_cell": {"Ga": 3, "In": 17, "O": 62, "Sn": 16}, "structure": {"method": "A learned potential's quench, last relaxed in r²SCAN+rVV10 by our DFT code.", "cubic_cell_side_angstrom": 10.837, "positions_angstrom": {"Ga": [[9.04, 3.69, 8.95], [5.79, 4.41, 8.61], [3.29, 8.9, 4.49]], "In": [[6.62, 1.24, 8.81], [0.96, 9.6, 9.52], [1.0, 6.61, 4.22], [6.59, 0.96, 1.48], [3.61, 1.26, 8.09], [4.49, 3.49, 0.53], [10.45, 3.59, 5.13], [9.0, 7.82, 1.17], [3.71, 6.61, 2.12], [8.75, 10.63, 3.6], [4.14, 9.17, 7.45], [7.97, 4.22, 0.95], [8.66, 9.62, 9.17], [0.91, 9.18, 1.97], [10.47, 6.53, 7.04], [1.57, 1.15, 4.35], [9.32, 1.25, 6.85]], "O": [[0.77, 8.08, 8.08], [4.81, 7.29, 3.9], [1.94, 5.46, 2.73], [7.66, 8.03, 4.52], [3.36, 7.8, 6.0], [4.68, 5.05, 10.02], [4.06, 5.7, 7.52], [7.81, 7.98, 10.17], [0.28, 1.64, 5.86], [5.2, 2.69, 8.6], [9.32, 5.39, 5.45], [1.78, 5.1, 8.63], [7.37, 4.72, 9.71], [9.51, 5.49, 8.5], [0.99, 5.21, 5.91], [10.22, 6.29, 2.94], [6.52, 5.72, 7.52], [10.37, 10.53, 8.09], [3.04, 2.16, 10.03], [8.04, 2.5, 7.96], [3.1, 2.61, 1.78], [9.83, 9.13, 2.69], [5.01, 10.54, 9.14], [2.3, 10.32, 8.0], [4.53, 0.35, 0.97], [7.36, 6.99, 2.24], [8.85, 1.28, 2.13], [2.38, 9.83, 0.23], [0.09, 7.88, 5.52], [7.21, 9.9, 2.11], [3.66, 4.88, 5.08], [0.73, 1.3, 10.55], [1.37, 0.33, 2.39], [7.01, 10.63, 4.87], [8.09, 4.27, 3.02], [7.6, 10.59, 7.65], [4.65, 9.95, 3.83], [9.25, 2.96, 10.67], [6.13, 1.93, 3.28], [10.06, 9.94, 10.77], [5.89, 8.22, 6.65], [4.54, 4.7, 2.32], [0.27, 7.71, 0.62], [8.65, 7.97, 7.55], [4.0, 8.07, 9.29], [1.08, 4.04, 0.33], [2.51, 6.49, 0.39], [4.53, 0.19, 6.55], [6.41, 2.8, 0.53], [6.56, 5.36, 4.82], [3.48, 1.97, 4.44], [9.36, 5.73, 0.54], [7.79, 0.44, 10.38], [1.88, 10.06, 5.12], [4.92, 8.2, 1.32], [5.85, 2.55, 5.86], [1.15, 3.18, 3.79], [2.35, 2.76, 7.52], [8.71, 2.41, 5.07], [2.27, 8.07, 3.15], [10.59, 2.98, 8.21], [9.5, 10.18, 5.63]], "Sn": [[7.84, 6.52, 8.81], [2.63, 4.53, 6.77], [5.22, 0.91, 4.82], [0.52, 5.74, 1.1], [8.32, 6.15, 3.88], [6.15, 8.53, 3.03], [7.02, 3.35, 4.5], [3.07, 3.76, 3.43], [9.64, 1.08, 0.34], [4.4, 9.48, 10.75], [7.63, 9.19, 6.17], [5.14, 6.45, 5.82], [0.56, 9.56, 6.56], [3.21, 6.25, 9.42], [2.48, 1.01, 0.85], [1.27, 3.13, 9.43]]}}, "density": {"method": "The volume that VASP's r²SCAN+rVV10 gave after the learned potential's quench.", "known_error": "It was 4% from the measured density (root mean square) in 45 oxide glasses and dense films.", "g_per_cm3": 6.59}, "thermal_conductivity": {"method": "Calculated by the harmonic theory of Allen and Feldman, in r²SCAN+rVV10 without spin, by our plane-wave PAW DFT code. That relaxed the cell's atoms again at its volume, to 0.003 eV/Å, and found its force constants by perturbation theory, at 500 eV and Γ. They were interpolated to 4×4×4 wavevectors, with the long-ranged forces of the Born charges. A mode's diffusivity sums its couplings to the others by the heat flux, and we gave that sum's delta function a Gaussian's standard deviation of 1.1 meV, which is four spacings of the lower half of the modes. The modes have Bose–Einstein statistics, and the structure is frozen at every temperature. Anharmonicity, the long free paths of sound waves, any electrons' heat and a film's interfaces are left out.", "known_error": "It usually reads low, and it failed its check on films. For about 55 bulk oxide glasses at room temperature, it gave a median 0.8 of the measured value, and 0.65 to 1.1 for eight in ten. About a quarter of those were measured as diffusivities, which we multiplied by our own heat capacities. For 19 oxide and nitride films the median was 0.8 too, but that range was 0.5 to 1.6, and it predicted the changes between one laboratory's films no better than assuming none. In–Zn and In–Ga–Zn oxides read 0.45 to 0.75, and no oxide of Hf or Zr could be checked. Other temperatures are nearly unchecked, and the cold values can be much lower still, as Si₃N₄'s was at 100 K.", "at_300_k_w_per_m_k": 0.79, "along_x_y_and_z_at_300_k_w_per_m_k": [0.748, 0.853, 0.767], "by_temperature_w_per_m_k": {"100 K": 0.444, "150 K": 0.581, "200 K": 0.676, "250 K": 0.743, "300 K": 0.79, "400 K": 0.847, "500 K": 0.878, "600 K": 0.896}}, "dielectric_response": {"method": "Perturbation theory in r²SCAN+rVV10 by our DFT code, on a shifted 2×2×2 mesh, with the ions' part from the harmonic modes at Γ. One soft mode can dominate that part in a cell.", "known_error": "These weren't themselves checked against measurements. In 356 oxide cells both constants were a median 2% above those of a method in VASP, whose static constant erred by about 25% against measured oxides. That one was 1.6 to 1.8 times too high for five of nine films with much La or Zr, and only 0.4 to 0.6 of the four highest measured constants, those of Nb₂O₅, SrTa₂O₆, LaLuO₃ and a bismuth borate.", "electronic_dielectric_constant": 4.34, "static_dielectric_constant": 14.5, "mean_born_charges_e": {"Ga": 3.01, "In": 3.29, "O": -2.09, "Sn": 4.05}}, "notes_on_the_results": {"remarks": ["1 of the 6 melts showed Bragg peaks at first, and ended amorphous only when cooled again, faster."]}, "run_times": ["r²SCAN+rVV10 relaxation, perturbation theory with a field and Allen–Feldman sums in our DFT code (98 atoms): 631 s on 16 vCPUs (AMD EPYC)."]}